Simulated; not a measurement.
{"subject": "Diffusion of one Nb adatom at an A step (with a square microfacet) of Cu(111)", "series": ["Adatoms at an A step (with a square microfacet) of Cu(111), in which the adatom changes", "Nb adatoms at an A step (with a square microfacet) of metals' close-packed faces, in which the substrate's metal changes"], "substrate": "The cell has Cu₈₀ and one adatom, in 10.07 × 10.38 Å at 90°, and is 23.7 Å high. It was cut from the fcc crystal (a = 3.561 Å in r²SCAN+rVV10), with close-packed rows along x, and its lowest 40 atoms are held. The slab is the vicinal (3 2 2) face, whose straight steps have no kinks and lie only four or five rows apart. The clean slab was relaxed in each semilocal method, also from one random shake, which found nothing lower by over 0.02 eV. No other reconstruction was tried, whatever the real face does.", "method": {"r²SCAN+rVV10": "Plane-wave PAW in the DFT code, with a cutoff of 450 eV (the middle of a smooth one), 3 × 3 k-points centred on Γ, Gaussian smearing of 0.15 eV extrapolated to zero, and a dipole correction. Spin is collinear, with a free moment. Each site and saddle is converged to 0.03 eV/Å on DFT's own forces, and each saddle's DFT curvature along its path is negative or nearly zero, unless a doubt says otherwise. Forces had an SCF tolerance of 1e-6 eV an atom, which is looser than the default. Each energy had the default, and the program's search for lower electronic states.", "PBEsol": "Converged in the same way at its own lattice constant (+0.1%), with a cutoff of 420 eV. Its points began at r²SCAN+rVV10's, and it had no search of its own for other sites or paths.", "RPBE": "Converged in the same way at its own lattice constant (+3.2%), with a cutoff of 420 eV. Its points began at r²SCAN+rVV10's, and it had no search of its own for other sites or paths.", "search": "The learned potential PET-MAD-S v1.6.0 and then PET-OMat-S v1.0.0, corrected to this case's 56 r²SCAN+rVV10 points, proposed the structures. From 18 unlike places it found 3 sites and traced 4 paths between sites, and 1 exchange with one surface atom, of which DFT followed the lowest if it came within about 0.6 eV of the hops. Every energy here is DFT's, but which sites a saddle joins, and the stability of each point in other directions, rest on that corrected potential.", "left_out": "The energies have no zero-point or thermal part, and no spin–orbit coupling. The cell is neutral, and the surface has no defects but those named."}, "known_errors": ["Against 5 measured barriers along steps, r²SCAN+rVV10's median error is 35% (0.27 eV), and against 10 measured Ehrlich–Schwoebel barriers it is 0.15 eV (120% of their mean size), with 0.68 eV the worst. PBEsol's are 39% and 136%, and RPBE's 30% and 98%. Always guessing the median measured value would err by 18% and 0.05 eV (44%), so both miss our marks. It was noticed afterwards that one measured descent probably counts from a trap at the step's brink. Counted so, r²SCAN+rVV10's median error falls to 0.10 eV (85%), which still misses. Real steps have kinks, at which descent can be easier. On flat faces, mostly of metals, r²SCAN+rVV10's barriers have a median error of 26% against 87 measurements, which misses our mark of 20%.", "Against 26 measured adsorption energies of metal atoms, nearly all on metals, r²SCAN+rVV10's median error is 26% (0.53 eV; always guessing the measured median gives 15%), and it binds too strongly in 21. That misses our mark of 10%.", "A harder search from other starts, begun on another potential, was made for 7 random cases of this sort (1 slower one had not ended, and may do worse). It changed none of 27 barriers by over 0.03 eV, and 1 more had a value in only one of the searches. Rearranged structures are only met by chance, and it met one over 0.1 eV below the usual search's lowest in none of those cases.", "In 4 random cases at steps, one more layer with a finer k-mesh and more vacuum changed barriers by a mean of 0.02 eV (4% of their mean size) and at most 0.05 eV, and adsorption energies by a mean of 0.01 eV (1% or less of their mean size) and at most 0.01 eV. It changed one case's Ehrlich–Schwoebel barriers by more, from +0.09 to -0.06 eV by a hop, and from -0.07 to -0.16 by exchange. Wider terraces weren't tried. "], "meanings": "An adsorption energy is from the clean slab and the free atom, and is negative where the atom binds. The terrace's hop runs along the step, between the first and second rows behind the edge's own. A barrier for descending counts from the lowest site at the brink, or from the terrace's if the brink has none. An Ehrlich–Schwoebel barrier is the descent's saddle less that of the terrace's hop. In an exchange the adatom takes the place of an atom of the edge, and pushes it out to the step's foot. Exchange on the terrace and along the foot isn't covered, though on some (100) faces it is the terrace's easier move.", "doubts": ["Some of these results are doubtful; see the notes after them."], "energies_eV": {"barrier for hopping on the terrace": {"r²SCAN+rVV10": 0.054, "PBEsol": 0.048, "RPBE": 0.053}, "barrier for hopping along the step's foot": {"r²SCAN+rVV10": 0.258, "PBEsol": 0.295, "RPBE": 0.273}, "barrier for descending by a hop": {"r²SCAN+rVV10": 0.909, "PBEsol": 1.063, "RPBE": 0.86}, "Ehrlich–Schwoebel barrier, by a hop": {"r²SCAN+rVV10": 0.854, "PBEsol": 1.016, "RPBE": 0.806}, "barrier for descending by exchange": {"r²SCAN+rVV10": 0.245, "PBEsol": 0.123, "RPBE": 0.109}, "Ehrlich–Schwoebel barrier, by exchange": {"r²SCAN+rVV10": 0.191, "PBEsol": 0.075, "RPBE": 0.056}, "energy at the step's foot, from the terrace": {"r²SCAN+rVV10": -1.018, "RPBE": -0.904}, "adsorption energy at the step's foot": {"r²SCAN+rVV10": -4.548, "PBEsol": -5.271, "RPBE": -3.959}, "adsorption energy in the rearranged structure": {"r²SCAN+rVV10": -4.969}}, "agreement_between_methods": ["The barrier for hopping along the step's foot spans 0.037 eV among these 3 methods, or 13% of their mean size.", "The adsorption energy at the step's foot spans 1.312 eV among these 3 methods, or 29% of their mean size.", "Of descent by a hop and descent by exchange, descent by exchange is lower in r²SCAN+rVV10, PBEsol and RPBE.", "They agree on the sign of each energy that more than one of them gives."], "rates_per_second": {"about": "At 25, 100, 250 and 400 °C, for crossing one copy of that saddle from the site that its barrier counts from, by transition-state theory with no tunnelling or recrossing. Every method takes r²SCAN+rVV10's prefactors, which treat the adatom alone, on a held slab, as a quantum harmonic oscillator. The prefactors haven't been checked against measurements, and an error of 0.1 eV in a barrier changes a rate 49-fold at 25 °C and 5.6-fold at 400 °C.", "hopping on the terrace": {"prefactor": "1.6e12, 1.6e12, 1.6e12, 1.6e12 (from vibrations of 1.5, 2.4 and 4.7 THz at the site, and 2.3 and 4.6 THz across the saddle)", "note": "The barrier is under 3 kT from 25 °C in r²SCAN+rVV10, PBEsol and RPBE. The motion is then no longer by separate hops, and the rate is only a scale.", "r²SCAN+rVV10": "2.0e11, 3.0e11, 4.9e11, 6.4e11", "PBEsol": "2.5e11, 3.6e11, 5.6e11, 7.1e11", "RPBE": "2.1e11, 3.1e11, 5.0e11, 6.5e11", "fastest_over_slowest": "1.3, 1.2, 1.1, 1.1"}, "hopping along the step's foot": {"prefactor": "2.6e12, 2.5e12, 2.5e12, 2.5e12 (from vibrations of 2.4, 3.8 and 4.4 THz at the site, and 3.5 and 4.6 THz across the saddle)", "r²SCAN+rVV10": "1.1e8, 8.3e8, 8.3e9, 3.0e10", "PBEsol": "2.6e7, 2.6e8, 3.7e9, 1.6e10", "RPBE": "6.2e7, 5.2e8, 6.0e9, 2.3e10", "fastest_over_slowest": "4.2, 3.2, 2.3, 1.9"}, "descending by a hop": {"prefactor": "1.6e12, 1.6e12, 1.6e12, 1.6e12 (from vibrations of 1.5, 2.4 and 4.7 THz at the site, and 2.5 and 4.3 THz across the saddle)", "r²SCAN+rVV10": "7.1e-4, 8.6e-1, 2.9e3, 2.6e5", "PBEsol": "1.8e-6, 7.2e-3, 9.4e1, 1.8e4", "RPBE": "4.8e-3, 4.0e0, 8.5e3, 5.9e5", "fastest_over_slowest": "2.7e3, 5.5e2, 90, 33"}, "descending by exchange": {"prefactor": "1.6e12, 1.6e12, 1.6e12, 1.6e12 (assumed to be that for hopping on the terrace, so these rates may be tenfold off or more)", "note": "The barrier is under 3 kT from 250 °C in PBEsol and RPBE. The motion is then no longer by separate hops, and the rate is only a scale.", "r²SCAN+rVV10": "1.2e8, 8.0e8, 7.1e9, 2.4e10", "PBEsol": "1.4e10, 3.5e10, 1.1e11, 1.9e11", "RPBE": "2.3e10, 5.5e10, 1.4e11, 2.5e11", "fastest_over_slowest": "2.0e2, 69, 20, 10"}}, "sites_and_saddles_in_r²SCAN+rVV10": {"terrace site": {"nearest_neighbours_A": "2 Cu at 2.47, 1 Cu at 2.61", "distance_beyond_the_edge's_row_A": -3.91, "height_over_the_edge's_row_A": 2.01, "most_displaced_atom_of_the_slab": "Cu, by 0.13 Å", "adatom's_Bader_charge_e": 0.67, "adatom's_Hirshfeld_moment_muB": 2.77, "cell's_moment_muB": 3.38, "change_in_the_work_function_eV": -0.81, "atoms_around_the_adatom_A": "Nb 0.00 0.00 0.00; Cu -1.34 -0.03 -2.07; Cu 1.34 -0.03 -2.07; Cu 0.00 -2.13 -1.51; Cu 0.00 2.05 -2.26; Cu -2.50 -2.11 -1.49; Cu 2.50 -2.11 -1.49; Cu -2.53 2.10 -2.37; Cu 2.53 2.10 -2.37; Cu 0.00 0.27 -4.14"}, "saddle on the terrace": {"energy_over_the_terrace_site_eV": 0.054, "nearest_neighbours_A": "2 Cu at 2.47, 1 Cu at 2.56", "distance_beyond_the_edge's_row_A": -2.93, "height_over_the_edge's_row_A": 2.02, "most_displaced_atom_of_the_slab": "Cu, by 0.12 Å", "adatom's_Bader_charge_e": 0.66, "adatom's_Hirshfeld_moment_muB": 2.74, "cell's_moment_muB": 3.14, "change_in_the_work_function_eV": -0.85, "adatom's_rough_share_of_the_motion_along_the_path": 0.81, "atoms_around_the_adatom_A": "Nb 0.00 0.00 0.00; Cu -1.13 -1.25 -1.81; Cu 0.22 0.98 -2.26; Cu 1.49 -1.18 -1.72; Cu -2.27 0.91 -2.09; Cu 0.20 -3.22 -1.35; Cu 2.71 0.93 -2.12; Cu 0.20 -0.92 -3.91; Cu -1.06 3.06 -2.57; Cu -3.59 -1.19 -1.73"}, "saddle of the descent by a hop": {"energy_over_the_terrace_site_eV": 0.909, "nearest_neighbours_A": "2 Cu at 2.46", "distance_beyond_the_edge's_row_A": 0.95, "height_over_the_edge's_row_A": 1.78, "most_displaced_atom_of_the_slab": "Cu, by 0.08 Å", "adatom's_Bader_charge_e": 0.54, "adatom's_Hirshfeld_moment_muB": 3.33, "cell's_moment_muB": 3.77, "change_in_the_work_function_eV": -0.9, "adatom's_rough_share_of_the_motion_along_the_path": 0.94, "atoms_around_the_adatom_A": "Nb 0.00 0.00 0.00; Cu 1.31 0.59 -1.99; Cu -1.32 0.59 -1.99; Cu 0.00 2.66 -2.21; Cu 1.26 -1.36 -3.49; Cu -1.26 -1.37 -3.49; Cu 0.00 0.78 -4.03"}, "saddle of the descent by exchange": {"energy_over_the_terrace_site_eV": 0.245, "nearest_neighbours_A": "1 Cu at 2.45, 1 Cu at 2.50, 1 Cu at 2.51, 1 Cu at 2.79", "distance_beyond_the_edge's_row_A": -0.74, "height_over_the_edge's_row_A": 1.6, "most_displaced_atom_of_the_slab": "Cu, by 1.06 Å, with its neighbours 1 Cu at 2.24, 1 Cu at 2.42, 1 Nb at 2.45 Å", "adatom's_Bader_charge_e": 0.73, "adatom's_Hirshfeld_moment_muB": 2.34, "cell's_moment_muB": 2.97, "change_in_the_work_function_eV": -0.62, "adatom's_rough_share_of_the_motion_along_the_path": 0.21, "atoms_around_the_adatom_A": "Nb 0.00 0.00 0.00; Cu -0.33 -2.05 -1.30; Cu 1.24 1.16 -1.83; Cu -1.31 1.16 -1.80; Cu 2.24 -1.01 -1.30; Cu -2.48 -0.93 -1.28; Cu -1.26 -0.85 -3.44; Cu 1.19 -0.85 -3.46; Cu -0.02 3.20 -2.19; Cu -0.03 1.31 -3.93"}, "site at the step's foot": {"energy_over_the_terrace_site_eV": -1.018, "nearest_neighbours_A": "3 Cu at 2.55, 2 Cu at 2.61", "distance_beyond_the_edge's_row_A": 2.32, "height_over_the_edge's_row_A": 0.1, "most_displaced_atom_of_the_slab": "Cu, by 0.07 Å", "adatom's_Bader_charge_e": 0.79, "adatom's_Hirshfeld_moment_muB": 2.13, "cell's_moment_muB": 2.78, "change_in_the_work_function_eV": -0.43, "atoms_around_the_adatom_A": "Nb 0.00 0.00 0.00; Cu 1.30 0.31 -2.17; Cu -1.30 0.31 -2.17; Cu 0.00 -1.85 -1.76; Cu 1.27 2.23 -0.51; Cu -1.27 2.23 -0.51; Cu 2.50 -1.80 -1.69; Cu -2.50 -1.80 -1.69; Cu 0.00 2.46 -2.62"}, "saddle along the step's foot": {"energy_over_the_terrace_site_eV": -0.759, "nearest_neighbours_A": "1 Cu at 2.42, 1 Cu at 2.55, 2 Cu at 2.63", "distance_beyond_the_edge's_row_A": 2.57, "height_over_the_edge's_row_A": 0.05, "most_displaced_atom_of_the_slab": "Cu, by 0.23 Å", "adatom's_Bader_charge_e": 0.79, "adatom's_Hirshfeld_moment_muB": 2.24, "cell's_moment_muB": 2.69, "change_in_the_work_function_eV": -0.47, "adatom's_rough_share_of_the_motion_along_the_path": 0.89, "atoms_around_the_adatom_A": "Nb 0.00 0.00 0.00; Cu 0.00 0.61 -2.35; Cu 0.00 2.49 -0.56; Cu -1.26 -1.57 -1.70; Cu 1.26 -1.57 -1.70; Cu -2.49 0.55 -2.05; Cu 2.49 0.55 -2.05; Cu -2.47 2.46 -0.51; Cu 2.47 2.46 -0.51; Cu 0.00 -3.66 -1.29; Cu -1.27 2.73 -2.64; Cu 1.27 2.73 -2.64; Cu 0.00 -1.25 -3.92"}, "rearranged structure": {"energy_over_the_terrace_site_eV": -1.439, "nearest_neighbours_A": "1 Cu at 2.57, 1 Cu at 2.58, 1 Cu at 2.59, 1 Cu at 2.60, 1 Cu at 2.62, 2 Cu at 2.63, 1 Cu at 2.64", "distance_beyond_the_edge's_row_A": 0.21, "height_over_the_edge's_row_A": 0.17, "most_displaced_atom_of_the_slab": "Cu, by 2.73 Å, with its neighbours 1 Cu at 2.35, 1 Cu at 2.44, 1 Cu at 2.47, 1 Cu at 2.51, 1 Nb at 2.59 Å", "adatom's_Bader_charge_e": 0.96, "adatom's_Hirshfeld_moment_muB": 1.07, "cell's_moment_muB": 1.4, "change_in_the_work_function_eV": -0.14, "atoms_around_the_adatom_A": "Nb 0.00 0.00 0.00; Cu 0.05 -1.82 -1.81; Cu -2.57 0.20 -0.17; Cu 1.52 -2.09 0.20; Cu -1.22 0.36 -2.27; Cu 2.61 0.11 -0.13; Cu 1.30 0.37 -2.26; Cu 1.30 2.23 -0.53; Cu -1.23 2.27 -0.53; Cu -2.45 -1.76 -1.71; Cu 2.63 -1.77 -1.85; Cu 0.04 2.51 -2.68"}}, "clean_surface": {"work_function_eV": {"r²SCAN+rVV10": 4.75, "PBEsol": 4.77, "RPBE": 4.43}}, "free_atom": {"moment_muB": {"r²SCAN+rVV10": 5.0, "PBEsol": 5.0, "RPBE": 5.0}, "has_fractional_occupations_in": ["PBEsol"]}, "notes_on_the_results": {"doubts": ["The search met a structure in which the atom has gone beneath the surface, or displaced or reacted with its atoms, and which is 0.42 eV lower in r²SCAN+rVV10. So any barriers are those of a metastable adatom. In r²SCAN+rVV10 that structure is the exchange's end."]}, "run_times": ["r²SCAN+rVV10 relaxation of a bulk metal in the DFT code (1 atoms): 8 s on 8 vCPUs (AMD EPYC).", "r²SCAN+rVV10 relaxation of a clean slab (80 atoms): 405 s on 16 vCPUs (AMD EPYC).", "search for sites and paths on the learned potential PET-MAD-S v1.6.0 (81 atoms): 641 s on 8 vCPUs (AMD EPYC).", "r²SCAN+rVV10 single points that steer the search in the DFT code, 11 runs (81 atoms): 14 to 37 s each on one H100.", "search for sites and paths on the learned potential PET-OMat-S v1.0.0, corrected to the DFT points so far, 4 runs (81 atoms): 237 to 338 s each on 8 vCPUs (AMD EPYC, Intel Xeon).", "r²SCAN+rVV10 points that settle a minimum, and its search for lower states, in the DFT code, 4 runs (81 atoms): 36 to 77 s each on one H100.", "r²SCAN+rVV10 points that settle a saddle, and its search for lower states, in the DFT code, 7 runs (81 atoms): 42 to 98 s each on one H100.", "r²SCAN+rVV10 single point of a clean slab, with the search for lower states, in the DFT code (80 atoms): 380 s on 16 vCPUs (AMD EPYC).", "r²SCAN+rVV10 states of a free atom in the DFT code (1 atoms): 89 s on 8 vCPUs (AMD EPYC).", "r²SCAN+rVV10 single points for the adatom's vibrations in the DFT code, 5 runs (81 atoms): 39 to 53 s each on one H100.", "PBEsol relaxation of a bulk metal in the DFT code (1 atoms): 7 s on 8 vCPUs (AMD EPYC).", "PBEsol relaxation of a clean slab, 2 runs (80 atoms): 28 to 211 s each on 16 vCPUs (AMD EPYC).", "PBEsol single point of a clean slab, with the search for lower states, in the DFT code (80 atoms): 246 s on 16 vCPUs (AMD EPYC).", "PBEsol states of a free atom in the DFT code (1 atoms): 28 s on 8 vCPUs (AMD EPYC).", "PBEsol points that settle a minimum, and its search for lower states, in the DFT code, 2 runs (81 atoms): 34 to 56 s each on one H100.", "PBEsol points that settle a saddle, and its search for lower states, in the DFT code, 4 runs (81 atoms): 37 to 62 s each on one H100.", "RPBE relaxation of a bulk metal in the DFT code (1 atoms): 6 s on 8 vCPUs (AMD EPYC).", "RPBE relaxation of a clean slab, 2 runs (80 atoms): 34 to 251 s each on 16 vCPUs (AMD EPYC).", "RPBE single point of a clean slab, with the search for lower states, in the DFT code (80 atoms): 239 s on 16 vCPUs (AMD EPYC).", "RPBE states of a free atom in the DFT code (1 atoms): 17 s on 8 vCPUs (AMD EPYC).", "RPBE points that settle a minimum, and its search for lower states, in the DFT code, 2 runs (81 atoms): 49 to 56 s each on one H100.", "RPBE points that settle a saddle, and its search for lower states, in the DFT code, 4 runs (81 atoms): 40 to 52 s each on one H100."]}